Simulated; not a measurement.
{"formula": "KNaPaF6", "space_group": "P-3", "property": "altermagnetism and spin splitting", "method": {"name": "r²SCAN", "program": "dft", "known_error": "Its classing of a given order agreed with a second analysis for all 137 antiferromagnets in our tests, so it is as sure as the calculated order and structure."}, "notes": ["These values belong to the calculated collinear order, which may well not be the real one, and another order would have others.", "The values leave out spin–orbit coupling.", "The remaining notes are on the crystal's structure and ground state.", "Few compounds of Pa have been made, so a missing competing phase is likelier than usual.", "A partly filled 5f shell has several states in r²SCAN, and a calculation can end in one that is up to 0.1 eV per atom above the lowest, with another gap and another ranking of the magnetic orders.", "The moments on protactinium are the spins alone, without the orbital moment, which opposes the spin and is usually as large or larger. The real moments on protactinium, and their order, may be quite different, or they may vanish.", "r²SCAN puts the filled 5f levels of protactinium too high and the empty ones too low, so the real gap may be much wider than r²SCAN's, as it was by 1.5 to 2 eV in our tests of three dioxides.", "With spin–orbit coupling a gap in r²SCAN is usually too narrow, so it needn't be nearer the real one than the gap without.", "r²SCAN can choose the wrong magnetic order, or give one to a crystal that really has none."], "structure": {"cell": {"a": 6.248, "c": 7.808}, "sites": [["K", "2d", "1/3", "2/3", 0.1136], ["Na", "2c", 0, 0, 0.2743], ["Pa", "2d", "1/3", "2/3", 0.6261], ["F", "6g", 0.077, 0.389, 0.4018], ["F", "6g", 0.1102, 0.3815, 0.824]], "relaxed_in": "r²SCAN", "starting_structure": "a guess, made by putting other elements into another crystal's structure, and relaxing or resizing it with learned potentials"}, "values": {"is_altermagnet": false, "largest_spin_moment_within_a_sphere_μB": 0.81}, "ground_state": {"method": "r²SCAN", "program": "dft", "energy_above_hull_meV_per_atom": 0, "magnetic_order": "antiferromagnetic"}, "notes_on_the_results": {"notes": ["In the calculated order, spins are opposed in all of the Pa–Pa pairs at 4.11 Å. The real crystal's pattern can be another.", "It isn't an altermagnet, since an inversion takes one spin's atoms to the other's, which makes the two spins' bands the same at every k-point. None of the orders that were searched is one."]}}